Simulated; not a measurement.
{"formula": "YCo2CmO6", "space_group": "Pmc2_1", "property": "refractive index and optical absorption", "method": {"name": "r²SCAN+U by independent particles, moved to HSE06's gap, without excitons, local fields, phonons or spin–orbit coupling", "program": "dft", "known_error": "In our test on pyrite, in which so large a shift was set by d levels, this method put the edge of absorption over 1 eV too high."}, "notes": ["Spin–orbit coupling, which is left out, narrows the band gap by an estimated 0.50 eV, and may move the onsets by as much. A solar cell's efficiency could be far from this one.", "The onsets share the error of HSE06's gap. We have no test on such magnets, and in our tests on four magnetic dioxides of actinides HSE06 missed the measured gap by 0.3 eV on average.", "The remaining notes are on the crystal's structure and ground state.", "Nearly all the compounds of Cm from which the hull is built are copies of like elements' compounds, so a missing competing phase is likelier than usual.", "In our tests on oxides, the gap in r²SCAN with a U missed measured ones by 0.5 eV on average, and was about as often too wide as too narrow.", "With spin–orbit coupling a gap in r²SCAN+U is usually too narrow, so it needn't be nearer the real one than the gap without.", "r²SCAN+U can choose the wrong magnetic order, or give one to a crystal that really has none."], "caution": "Some of these results are doubtful; see the notes after them.", "values": {"refractive_index_at_long_wavelengths": 2.39, "electronic_permittivity": 5.7, "refractive_index_at_589_nm": 2.52, "refractive_index_at_589_nm_by_polarisation": {"along a": 2.51, "along b": 2.51, "along c": 2.55}, "birefringence_at_long_wavelengths": 0.032, "birefringence_at_589_nm": 0.04, "abbe_number": null, "onset_of_direct_absorption_at_1_per_μm_eV": 2.88, "onset_above_band_gap_eV": 0.27, "onset_of_direct_absorption_at_10_per_μm_eV": 3.41, "direct_absorption_at_589_nm_per_μm": 0, "efficiency_of_an_ideal_solar_cell_0.5_μm_thick_by_direct_absorption_percent": 6.1}, "structure": {"cell": {"a": 7.485, "b": 5.241, "c": 5.417}, "sites": [["Y", "2a", 0, 0.2348, 0], ["Co", "4c", 0.2455, 0.2512, 0.4381], ["Cm", "2b", 0.5, 0.2629, 0.8829], ["O", "2a", 0, 0.3449, 0.4108], ["O", "2b", 0.5, 0.1706, 0.4531], ["O", "4c", 0.1973, 0.0474, 0.7319], ["O", "4c", 0.2886, 0.4506, 0.1425]], "relaxed_in": "r²SCAN+U (U = 2.3 eV on Co)", "starting_structure": "a guess, made by putting other elements into another crystal's structure, with its cell estimated from like compounds, by learned potentials and a fit to DFT's volumes"}, "ground_state": {"method": "r²SCAN+U", "program": "dft", "energy_above_hull_meV_per_atom": 28, "magnetic_order": "antiferromagnetic"}, "notes_on_the_results": {"notes": ["The shift to HSE06's gap, of 1.38 eV, is probably set by d or f levels. It would then be false for the other transitions, and this spectrum far from the real one.", "Every transition is moved up by 1.38 eV, which makes the least direct gap 2.71 eV, as in HSE06. The band gap in HSE06 is 2.62 eV, and without phonons nothing is absorbed between the two.", "The transition across r²SCAN+U's least direct gap, at Γ, is forbidden or nearly so: its Kane energy 2|p|²/m is under 0.01 eV. No transition at that point up to 3.0 eV higher has a mean Kane energy of 1 eV.", "Some polarisation reaches 1 per μm at 2.77 eV, and at 2.95 eV all of them do, a spread of 0.17 eV. By axis, it is first reached at 2.89 eV along a, 2.77 eV along b and 2.93 eV along c. In between, the strongest absorption falls back to 1.4 per μm, at 2.90 eV.", "Up to 10 eV, the mean ε₂, smoothed by 0.1 eV, has peaks of 5.8 at 4.6 eV and 4.5 at 7.6 eV.", "The mean index rises by 0.1291 from 656 to 486 nm, for an Abbe number of 11.8, which doesn't count, since the crystal absorbs at or near those wavelengths.", "Sunlight (AM1.5G) offers 4.9 mA/cm² above the band gap of 2.62 eV, of which a film 500 nm thick on a mirror, with no reflection at its front, absorbs 2.9 by direct transitions. With only the radiative loss of a perfect absorber with that gap, a film's efficiency would be 6.1%. That is as uncertain as the absorption near the edge.", "The shift exceeds the gap that it corrects, so the strength of the absorption near the edge is uncertain. Where that absorption is strong, the index is uncertain too, even at long wavelengths. In a magnet one shift for all transitions is crude, and those within an ion's own shell, which colour many such crystals, are missing. If p, d or f levels of Cm form a band edge, spin–orbit coupling mixes them, which can brighten a weak or forbidden transition, though not one that parity forbids, and can shrink the spread between polarisations. r²SCAN+U misplaces the f levels of Cm, so the transitions from or to them are unreliable.", "If this gap lies between the filled and the empty d levels of Co, HSE06 may overstate it, since in pyrite it sets such levels over 1 eV farther apart than GW does (Zhang and Jiang, 2021, Front. Chem. 9, 747972). The onsets would then be too high, and the index too low."]}, "run_times": {"this_property": ["HSE06 single point with band energies (20 atoms, 32 k-points, bands at 5 k-points, spin-polarised): 47 min on 16 vCPUs (Intel Xeon).", "r²SCAN+U single point with independent-particle optics (20 atoms, 200 k-points, 105 empty bands, k·p interpolation between the k-points, spin-polarised): 32 min on 16 vCPUs (Intel Xeon).", "r²SCAN+U single point with independent-particle optics (20 atoms, 200 k-points, 1 k-point for the optics, 79 empty bands, spin-polarised): 9.6 min on 32 vCPUs (Intel Xeon).", "Together these used 26 vCPU-hours."]}}